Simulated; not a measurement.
{"formula": "Li2MnGeSe4", "space_group": "Pmn2_1", "property": "Bader charges", "method": {"name": "r²SCAN, with Bader's analysis of the density", "program": "our DFT code", "known_error": "In our tests on over 100 crystals, our DFT code's and VASP's mean charges of an element differed by 0.01 e in the median, and by about 0.3 e at most, in perchlorates, where our DFT code's match a calculation with all the electrons."}, "notes": ["A Bader charge is not an oxidation state: in a salt it's usually smaller, and in an alloy it also counts how the atoms share the space.", "Our own script averages the atoms' charges, and gives any maximum of the density on a bond between two like atoms of a non-metal or metalloid to those atoms.", "The remaining notes are on the crystal's structure and ground state.", "The crystal lies 5 meV per atom above another structure of this formula, one built by analogy with a form of Li₂ZnGeSe₄, in space group Pc.", "r²SCAN can choose the wrong magnetic order, or give one to a crystal that really has none."], "caution": "The crystal's structure or ground state is in some doubt; see the notes after the results.", "values": {"mean_charges_e": {"Li": 0.88, "Mn": 1.15, "Ge": 1.09, "Se": -1.0}, "mean_basin_volumes_Å3": {"Li": 3.8, "Mn": 15.7, "Ge": 15.6, "Se": 38.3}}, "structure": {"cell": {"a": 8.031, "b": 7.179, "c": 6.662}, "sites": [["Li", "4b", 0.2458, 0.1721, 0], ["Mn", "2a", 0, 0.3498, 0.4944], ["Ge", "2a", 0, 0.6676, 0.9992], ["Se", "2a", 0, 0.3596, 0.877], ["Se", "2a", 0, 0.6761, 0.3543], ["Se", "4b", 0.2387, 0.8302, 0.8831]], "relaxed_in": "r²SCAN", "starting_structure": "a calculated one from the Alexandria database"}, "ground_state": {"method": "r²SCAN", "program": "our DFT code", "energy_above_hull_meV_per_atom": 5, "magnetic_order": "antiferromagnetic"}, "notes_on_the_results": {"notes": ["The remaining notes are on the crystal's structure and ground state.", "Without a U, the gap in r²SCAN of a compound with moments on an open d shell can be several times too narrow."]}, "run_times": {"this_property": ["Our DFT code, r²SCAN single point with Bader charges (32 atoms, 54 k-points, spin-polarised): 80 s on 16 vCPUs (Intel Xeon)."]}}